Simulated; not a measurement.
{"material": "amorphous SiO₂/largely crystalline HfO₂ with an oxide layer of 75% Tm and 25% In", "family": "dipole layers between amorphous silica and largely crystalline hafnia", "design": {"dopant": "Tm", "codopant": "In", "share": 25}, "added_cations_1e14_per_cm2": {"In": 1.81, "Tm": 5.44}, "method": "Learned potentials made this structure. NEP89 quenched the two films, and PET-MAD relaxed them, and then, with every mass set to 25 u, melted the middle of the stack at 5000 K, held it at 3200 K for 4.5 ps, cooled it to 1400 K in 9 ps and then to 100 K, and relaxed it. r²SCAN in our DFT code at 500 eV (PAW, Γ point, dipole correction) then relaxed it for up to 12 steps, towards 0.12 eV/Å. Atoms tagged 0 stayed where the potentials put them, and those tagged 2 moved as one body. The undoped stacks' and crystalline oxides' values were calculated beforehand in our DFT code, with the same PAW files. A threshold shift is the vacuum step of a blank, which is the same stack with a layer of HfO₂, less this stack's. The learned potential is poor for open 4f shells, so it melted Lu in place of Tm, and only the DFT relaxation tells the two apart. There Tm is trivalent, with its 4f electrons held in the core, so their levels are left out of the gap.", "check_against_measurements": "This method missed its check: for six elements, differences between mean shifts were 0.32 V off, where 0.25 was allowed and predicting no change gives 0.44. That supports a large change's direction, and not its size. The other quantities are unchecked. No measured shift was compared for In. No measured shift was compared for Tm.", "limits": "There is no silicon channel, gate metal or fixed charge, and the layer was put at the interface by hand. The potentials have no explicit long-range electrostatics. PET-MAD's energies favour large dipoles more than r²SCAN's do, so it probably exaggerates differences between layers. The slab's free faces can set its gap. The melt's height is fixed by an assumed volume for each oxide, which the added thickness mostly repeats.", "note": "This is one small glass. Its step scatters from glass to glass by 0.6 to 1.2 V, depending on the layer, so only the mean of many is a prediction. A state's shares are as our DFT code divides it among the atoms, and another division would give other shares.", "caution": "Some of these results are doubtful; see the notes after them.", "zero_of_the_shifts": "The blank only adds HfO₂ to HfO₂, which should shift nothing, yet its vacuum step lies 0.26 ± 0.05 V from that of the stack with no layer, for an unknown cause. So the zero of these shifts is unsure by about that much, and those from the blank were mostly more negative than the measured ones. This layer's mean shift is negative from the blank and positive from the stack with no layer, so the calculation doesn't show which way it moves a threshold.", "threshold_shift_of_all_cells_V": {"mean": -0.171, "standard_error": 0.075, "cells": 128, "mean_from_the_stack_with_no_layer": 0.094}, "r2SCAN": {"vacuum_step_hafnia_less_silica_eV": -2.067, "slab_gap_eV": 2.544, "highest_filled_state_shares": {"Si": 0.02, "O": 0.95, "Hf": 0.0, "Tm": 0.02, "In": 0.0}, "lowest_empty_state_shares": {"Si": 0.0, "O": 0.51, "Hf": 0.17, "Tm": 0.0, "In": 0.32}, "threshold_shift_V": 0.272, "largest_force_left_eV_per_angstrom": 0.061, "dopants": {"In": {"effective_coordination_number": 4.56, "oxygen_bond_angstrom": 2.167, "share_of_its_oxygens_on_Si": 0.4, "share_of_its_oxygens_on_Hf": 0.6}, "Tm": {"effective_coordination_number": 5.55, "oxygen_bond_angstrom": 2.231, "share_of_its_oxygens_on_Si": 0.69, "share_of_its_oxygens_on_Hf": 0.46}}, "Si_O_Si_bridges": 37, "oxygens_on_one_Si": 23, "O_O_bonds": 0}, "structure_from_the_learned_potentials": {"cell_angstrom": [10.5, 10.5, 29.0], "elements": "Si O O Si O O Si O O O O O O O O O O O Si Si O Si O O O O Si Si O O Si O O Si Si O Si O Si Si O O O O Si Si O O O O O O O Si Si O O O Si Si Si O O Si O O O Si O O O Si O O O O Hf O O O O Hf O O O O Hf O O O O O O Hf O Hf O O Hf O O O O Hf Hf Hf Hf Hf O Hf Hf Hf Hf O Hf Hf Hf O Hf O O O O Hf O Hf O O O O O O O O O O Hf O O Hf O Hf O O O O O Tm O Tm Tm In O Tm O Tm O O Tm O O O In O", "tags": "00100110100011011001000010011011101100100111100001101101110010010111010111121121111211222212122221221222112121112122112211122111221212221122211211111111111111111111", "positions_angstrom": [[9.808, 4.388, 6.088], [6.827, 3.411, 7.882], [2.733, 9.912, 16.351], [0.954, 9.727, 6.536], [6.502, 7.398, 5.54], [5.045, 6.67, 9.829], [3.004, 4.495, 9.274], [2.878, 5.903, 8.444], [8.57, 7.748, 9.862], [0.759, 0.532, 5.55], [5.803, 4.938, 6.092], [9.678, 7.114, 7.544], [3.336, 7.012, 15.24], [3.874, 9.063, 13.721], [9.866, 4.404, 7.703], [3.051, 8.242, 9.489], [4.733, 0.091, 17.941], [4.779, 7.23, 7.377], [6.358, 0.833, 6.524], [7.066, 0.89, 10.596], [8.28, 4.0, 5.694], [10.03, 7.358, 5.981], [0.396, 3.266, 5.596], [7.738, 0.859, 7.423], [6.196, 4.217, 10.294], [0.888, 8.255, 5.855], [6.811, 3.658, 6.286], [9.543, 8.172, 11.142], [2.527, 9.936, 11.311], [4.859, 0.7, 7.24], [0.017, 4.238, 9.243], [2.642, 7.441, 12.141], [9.246, 9.622, 11.837], [3.263, 0.778, 7.674], [5.792, 3.19, 9.076], [0.218, 5.505, 10.221], [3.914, 7.117, 8.72], [10.159, 9.804, 7.558], [2.466, 7.741, 13.862], [6.037, 6.415, 6.735], [4.265, 3.652, 8.701], [8.224, 5.341, 17.818], [6.005, 1.705, 9.663], [1.631, 3.7, 9.136], [5.254, 5.487, 10.881], [0.844, 1.93, 6.401], [7.196, 6.24, 7.894], [6.655, 10.052, 5.543], [10.175, 5.834, 5.414], [0.768, 0.589, 9.784], [9.652, 3.183, 10.073], [2.39, 1.992, 6.964], [0.61, 8.222, 10.601], [2.207, 0.814, 10.394], [7.415, 8.677, 5.937], [8.326, 2.323, 17.679], [7.746, 1.924, 11.657], [3.343, 0.942, 9.266], [9.21, 0.554, 8.07], [8.287, 7.394, 8.312], [1.241, 0.117, 16.365], [6.299, 2.237, 5.679], [8.869, 8.301, 5.293], [2.181, 8.376, 10.882], [10.222, 1.77, 7.6], [6.094, 5.758, 12.185], [5.163, 0.512, 15.439], [4.331, 10.073, 16.428], [7.6, 8.695, 7.579], [8.48, 0.47, 9.637], [2.43, 9.941, 7.204], [5.475, 3.95, 14.942], [6.246, 0.033, 19.966], [6.077, 7.179, 18.252], [6.111, 5.256, 20.058], [6.171, 9.059, 23.696], [4.373, 1.185, 19.607], [6.268, 10.282, 11.456], [2.673, 9.061, 23.698], [3.006, 2.692, 19.272], [9.319, 3.959, 13.037], [6.396, 9.16, 18.36], [8.206, 8.35, 19.052], [4.417, 6.656, 21.694], [5.97, 5.469, 15.323], [0.532, 8.176, 18.852], [4.416, 2.658, 23.27], [9.669, 6.62, 23.655], [0.919, 9.38, 21.885], [2.669, 3.806, 23.707], [7.727, 10.217, 17.358], [6.167, 1.365, 23.641], [6.283, 2.922, 15.878], [2.67, 10.496, 22.164], [0.912, 1.41, 21.685], [6.171, 10.496, 22.168], [4.415, 1.405, 21.684], [2.686, 5.393, 20.051], [9.67, 10.5, 22.171], [9.671, 9.063, 23.702], [9.636, 5.653, 20.016], [4.42, 9.378, 21.879], [7.92, 1.409, 21.688], [4.421, 7.912, 23.274], [1.132, 1.642, 19.619], [9.679, 4.04, 17.694], [0.917, 2.658, 23.275], [9.761, 9.54, 18.302], [6.164, 3.807, 23.697], [7.283, 1.214, 15.948], [7.7, 6.344, 19.396], [0.929, 6.336, 19.449], [7.922, 7.912, 23.275], [5.19, 8.688, 16.546], [6.168, 5.246, 22.174], [2.668, 5.247, 22.18], [4.928, 6.62, 16.471], [7.289, 10.226, 14.33], [0.92, 7.914, 23.28], [9.667, 1.367, 23.645], [1.541, 3.771, 13.564], [4.21, 1.249, 13.11], [2.647, 0.225, 20.09], [9.669, 5.25, 22.181], [7.923, 6.658, 21.692], [5.463, 10.257, 13.348], [4.075, 5.225, 17.589], [8.969, 1.498, 15.017], [7.92, 4.132, 21.887], [7.923, 9.381, 21.882], [1.39, 6.394, 14.018], [2.67, 6.619, 23.651], [9.69, 0.351, 19.873], [2.665, 1.365, 23.636], [0.918, 4.133, 21.893], [6.172, 6.616, 23.645], [10.426, 2.689, 14.247], [2.245, 1.943, 11.549], [4.415, 4.129, 21.882], [7.918, 2.66, 23.274], [9.667, 3.809, 23.707], [4.35, 4.404, 19.357], [10.396, 9.662, 16.247], [0.915, 6.661, 21.697], [5.745, 3.477, 13.395], [5.675, 2.713, 19.382], [0.852, 5.403, 17.711], [1.968, 5.032, 15.527], [0.154, 1.0, 13.063], [0.251, 5.52, 12.337], [9.882, 1.392, 11.094], [7.401, 3.978, 12.242], [10.392, 3.099, 19.294], [9.475, 9.907, 13.963], [3.824, 3.958, 14.934], [2.282, 0.28, 13.378], [9.41, 7.102, 12.342], [0.923, 0.617, 17.894], [3.53, 3.252, 12.779], [1.327, 8.966, 13.968], [0.065, 3.797, 15.908], [3.673, 4.742, 10.89], [7.747, 1.754, 19.555], [1.385, 1.272, 15.256]]}, "structure_after_r2SCAN": {"cell_angstrom": [10.5, 10.5, 29.0], "elements": "Si O O Si O O Si O O O O O O O O O O O Si Si O Si O O O O Si Si O O Si O O Si Si O Si O Si Si O O O O Si Si O O O O O O O Si Si O O O Si Si Si O O Si O O O Si O O O Si O O O O Hf O O O O Hf O O O O Hf O O O O O O Hf O Hf O O Hf O O O O Hf Hf Hf Hf Hf O Hf Hf Hf Hf O Hf Hf Hf O Hf O O O O Hf O Hf O O O O O O O O O O Hf O O Hf O Hf O O O O O Tm O Tm Tm In O Tm O Tm O O Tm O O O In O", "tags": "00100110100011011001000010011011101100100111100001101101110010010111010111121121111211222212122221221222112121112122112211122111221212221122211211111111111111111111", "positions_angstrom": [[9.808, 4.388, 6.088], [6.827, 3.411, 7.882], [2.715, 9.899, 16.221], [0.954, 9.727, 6.536], [6.502, 7.398, 5.54], [5.04, 6.701, 9.832], [3.002, 4.498, 9.263], [2.878, 5.903, 8.444], [8.536, 7.734, 9.863], [0.759, 0.532, 5.55], [5.803, 4.938, 6.092], [9.678, 7.114, 7.544], [3.347, 7.05, 15.123], [3.849, 9.073, 13.62], [9.866, 4.404, 7.703], [3.032, 8.249, 9.449], [4.694, 0.127, 17.772], [4.779, 7.23, 7.377], [6.358, 0.833, 6.524], [7.07, 0.88, 10.55], [8.28, 4.0, 5.694], [10.03, 7.358, 5.981], [0.396, 3.266, 5.596], [7.738, 0.859, 7.423], [6.196, 4.242, 10.269], [0.888, 8.255, 5.855], [6.811, 3.658, 6.286], [9.529, 8.185, 11.108], [2.478, 9.945, 11.254], [4.859, 0.7, 7.24], [0.033, 4.284, 9.224], [2.579, 7.436, 12.07], [9.23, 9.641, 11.776], [3.263, 0.778, 7.674], [5.79, 3.197, 9.067], [0.292, 5.568, 10.163], [3.914, 7.117, 8.72], [10.159, 9.804, 7.558], [2.437, 7.773, 13.785], [6.037, 6.415, 6.735], [4.265, 3.652, 8.701], [8.174, 5.43, 17.628], [5.996, 1.718, 9.655], [1.63, 3.698, 9.122], [5.269, 5.514, 10.866], [0.844, 1.93, 6.401], [7.196, 6.24, 7.894], [6.655, 10.052, 5.543], [10.175, 5.834, 5.414], [0.739, 0.631, 9.736], [9.633, 3.285, 10.092], [2.39, 1.992, 6.964], [0.574, 8.256, 10.52], [2.175, 0.829, 10.351], [7.415, 8.677, 5.937], [8.339, 2.424, 17.541], [7.729, 1.909, 11.632], [3.344, 0.951, 9.263], [9.21, 0.554, 8.07], [8.287, 7.394, 8.312], [1.241, 0.138, 16.243], [6.299, 2.237, 5.679], [8.869, 8.301, 5.293], [2.139, 8.39, 10.814], [10.222, 1.77, 7.6], [6.137, 5.814, 12.143], [5.114, 0.579, 15.28], [4.315, 10.108, 16.254], [7.6, 8.695, 7.579], [8.489, 0.495, 9.621], [2.43, 9.941, 7.204], [5.492, 3.999, 14.84], [6.205, 0.115, 19.79], [6.016, 7.256, 18.114], [6.074, 5.327, 19.87], [6.135, 9.148, 23.503], [4.336, 1.259, 19.408], [6.283, 10.228, 11.353], [2.637, 9.151, 23.505], [2.976, 2.769, 19.085], [9.341, 3.956, 12.967], [6.363, 9.236, 18.182], [8.171, 8.417, 18.852], [4.382, 6.745, 21.5], [5.992, 5.519, 15.209], [0.491, 8.265, 18.696], [4.38, 2.747, 23.077], [9.633, 6.709, 23.462], [0.884, 9.47, 21.692], [2.633, 3.896, 23.514], [7.71, 10.317, 17.218], [6.131, 1.454, 23.448], [6.277, 2.974, 15.795], [2.634, 10.585, 21.971], [0.876, 1.499, 21.492], [6.136, 10.586, 21.975], [4.379, 1.495, 21.491], [2.654, 5.477, 19.868], [9.635, 10.589, 21.978], [9.635, 9.153, 23.509], [9.604, 5.722, 19.82], [4.384, 9.468, 21.686], [7.884, 1.498, 21.495], [4.385, 8.001, 23.081], [1.115, 1.725, 19.437], [9.659, 4.139, 17.553], [0.881, 2.747, 23.082], [9.721, 9.626, 18.146], [6.128, 3.896, 23.504], [7.266, 1.261, 15.785], [7.66, 6.424, 19.198], [0.897, 6.429, 19.275], [7.886, 8.002, 23.082], [5.215, 8.749, 16.355], [6.132, 5.336, 21.981], [2.632, 5.337, 21.987], [4.931, 6.678, 16.325], [7.266, 10.265, 14.227], [0.884, 8.003, 23.087], [9.632, 1.457, 23.452], [1.559, 3.816, 13.505], [4.245, 1.242, 12.944], [2.625, 0.301, 19.909], [9.634, 5.339, 21.988], [7.887, 6.747, 21.5], [5.46, 10.236, 13.216], [4.004, 5.296, 17.409], [8.975, 1.528, 14.921], [7.884, 4.221, 21.694], [7.888, 9.47, 21.689], [1.361, 6.445, 13.992], [2.634, 6.708, 23.458], [9.668, 0.434, 19.714], [2.63, 1.454, 23.442], [0.883, 4.223, 21.7], [6.137, 6.706, 23.452], [10.45, 2.713, 14.177], [2.208, 1.956, 11.511], [4.379, 4.218, 21.689], [7.882, 2.75, 23.082], [9.631, 3.898, 23.514], [4.308, 4.48, 19.172], [10.388, 9.7, 16.114], [0.88, 6.75, 21.504], [5.76, 3.505, 13.302], [5.638, 2.789, 19.186], [0.829, 5.524, 17.536], [1.99, 5.072, 15.475], [0.163, 1.011, 13.014], [0.296, 5.539, 12.286], [9.873, 1.458, 11.071], [7.43, 3.995, 12.153], [10.439, 3.217, 19.12], [9.468, 9.915, 13.877], [3.848, 3.994, 14.839], [2.298, 0.308, 13.303], [9.438, 7.12, 12.313], [0.899, 0.661, 17.75], [3.546, 3.268, 12.698], [1.311, 9.004, 13.885], [0.082, 3.82, 15.828], [3.686, 4.761, 10.874], [7.682, 1.849, 19.373], [1.425, 1.323, 15.176]]}, "notes_on_the_results": {"known_limit": "Where our DFT code holds a lanthanide's 4f shell in the core, it uses pslibrary's PAW files with an added f projector. That projector was set by agreement with VASP, so a repeat in VASP isn't wholly independent. "}, "run_times": ["melt and quench of 2 cells with the learned potential PET-MAD, 64 runs (164 atoms): 2,062 to 6,628 s each on 4 vCPUs (AMD EPYC, Intel Xeon).", "r²SCAN relaxation in our DFT code, 128 runs (164 atoms): 166 to 1,168 s each on 16 vCPUs (AMD EPYC, Intel Xeon).", "HSE06 single point in our DFT code, 4 runs (164 atoms): 522 to 1,091 s each on 16 vCPUs (AMD EPYC, Intel Xeon)."]}